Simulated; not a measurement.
{"material": "perovskite CaTiO₃ with 4 Ba for Ca and 4 Zr for Ti in 8 formula units, with its cations in a quasi-random order, stress-free", "wanted": "its permittivity, soft modes and gap, as a capacitor's dielectric", "series": ["perovskite ATiO₃ with 4 Ba for A and 4 Zr for Ti in 8 formula units, with its cations in a quasi-random order, stress-free: A changes", "perovskite CaTiO₃ with 4 M for Ca and 4 Zr for Ti in 8 formula units, with its cations in a quasi-random order, stress-free: M changes", "perovskite CaTiO₃ with n times 1 Ba for Ca and 1 Zr for Ti, with its cations in a quasi-random order, stress-free: the share changes", "perovskite CaTiO₃ with 4 Ba for Ca and 4 M for Ti in 8 formula units, with its cations in a quasi-random order, stress-free: M changes", "perovskite CaTiO₃ with 4 Ba for Ca in 8 formula units, made neutral, with its cations in a quasi-random order, stress-free: what makes it neutral changes"], "method": "Plane-wave PAW DFT in VASP 6.6.1 (a patched build, r10), at 0 K and without spin, in a neutral periodic cell, Ca₄Ba₄Ti₄Zr₄O₂₄. It has a cutoff of 600 eV, mostly the GW potentials, a correction for Pulay stress, and 8 k-points, moved a quarter of a step off Γ. Its cations' order is the one in that cell whose pair correlations are nearest to a random alloy's. The learned potential PET-MAD searched for distortions from 34 shaken starts, and PBEsol relaxed its lowest 3 minima and went on from the lowest. As the cell repeats, its added Ba and Zr atoms form an endless network of sites under 4 Å apart. Each functional relaxed the atoms and the lattice itself, and went on downhill wherever a vibration at Γ was unstable, alone or with a strain, whose stiffness was taken from the learned potential. So only distortions with this cell's period were tried. Force constants are by central differences: along all 117 directions in PBEsol, and along the soft and polar ones (22 in r²SCAN+rVV10 and 24 in the LDA) in the others, with PBEsol's between the rest. Optical permittivities and Born charges are by perturbation theory, which VASP doesn't have for meta-GGAs. So each permittivity that is labelled r²SCAN+rVV10 has that functional's structure and forces, but PBEsol's optical part and Born charges on that structure. For fields of 1 MV/cm, the atoms are relaxed at fixed strain under the field's forces on their zero-field Born charges, with the symmetry that the field leaves. Gaps are on a finer mesh through Γ. A hybrid's is for the r²SCAN+rVV10 structure, as PBEsol's gap there plus the hybrid's change from it on a coarse mesh. The dielectric-dependent hybrid is PBE0 with its share of exact exchange set to 1 over PBEsol's mean optical permittivity there.", "definitions": "Permittivities are relative and at fixed strain, for one domain with classical ions at 0 K, and have no part from moving walls, hopping defects or carriers. a, b and c are the conventional axes of the ideal perovskite structure, as this cell deforms them. Where it shears them, values along a, b and c are along the three perpendicular directions that lie nearest to them. A mean is a third of the trace. A numerical range is for every force constant being 0.1 eV/Å² stiffer or softer, and a permittivity is given as over a value where a direction that carries a dipole is too flat to resolve. The permittivity between two fields is the change in electric displacement over the change in field, each applied to the relaxed cell. An axis's soft mode is the lowest transverse vibration that gives at least a tenth of the ions' permittivity along it, or else the one that gives most. Where several give about a tenth, a slight change in the forces can change which that is. A negative frequency is an imaginary one. A polar distortion is one that allows a polarisation which the ions on their ideal sites wouldn't, and may be only a dopant's off-centring. Shifts are from the nearest ideal sites, less the anions' mean shift. Their polarisation has no part from the electrons, and includes that of the atoms that move around a dopant or vacancy, which isn't ferroelectricity. Space groups hold within 0.012 Å, and coordinations are Hoppe's effective ones. A cell's framework is the bonds of the cations on Ti's sites, up to 1.3 times each one's mean length. The cell counts as its phase while it keeps most of the ideal framework's bonds, gains few others, and keeps roughly its shape, so it may be tilted, distorted, or rebuilt around a dopant.", "known_errors": ["Against measurements, where the first method is judged by marks that were set beforehand. In these checks alone, a cell with any polar distortion counts as having a 1/ε of 0, since none of the measured crystals is ferroelectric.", "1/ε of titanates and KTaO₃ at room temperature, in r²SCAN+rVV10, PBEsol and the LDA: 5 values are off by a mean 46%, 61% and 32%, or with signs −43%, −61% and −12% (mark 20%). That misses. Scored again afterwards, with each polar cell's own permittivity: 5 values are off by a mean 36%, 42% and 32%, or with signs −33%, −41% and −12%.", "1/ε of rutile, titanates and BaZrO₃ under 50 K, in r²SCAN+rVV10, PBEsol and the LDA: 6 values are off by a mean 32%, 49% and 31%, or with signs −27%, −49% and −2.7% (mark 20%). That misses.", "1/ε between undoped oxides or their axes, in r²SCAN+rVV10, PBEsol and the LDA: 20 changes are off by 23%, 24% and 26% of their mean size (mark 50%); the sign is right in 20, 20 and 20 of 20 (mark 80%). That passes. Scored again afterwards, with each polar cell's own permittivity: 20 changes are off by 24%, 26% and 26% of their mean size; the sign is right in 20, 19 and 20 of 20.", "1/ε with doping or alloying, in rutile, perovskites and MgO, where Al in rutile has only a sign, in r²SCAN+rVV10, PBEsol and the LDA: 7 changes are off by 132%, 122% and 136% of their mean size (mark 50%); the sign is right in 8, 5 and 7 of 10 (mark 80%). That misses. Scored again afterwards, with each polar cell's own permittivity: 7 changes are off by 62%, 72% and 63% of their mean size; the sign is right in 8, 6 and 7 of 10.", "Whether a crystal, alloy or strained film is ferroelectric when cold, in r²SCAN+rVV10, PBEsol and the LDA: it's right in 17, 15 and 17 of 19 (mark 80%). That passes.", "SrTiO₃'s permittivity between ±1 MV/cm at room temperature, from a fit that is probably extrapolated, and which of two directions in rutile a field lowers more, in r²SCAN+rVV10, PBEsol and the LDA: 1 value is off by 39%, 54% and 17%, or with signs 39%, 54% and 17% (mark 30%); the sign is right in 1, 1 and 1 of 1 (mark 100%). That misses.", "Undoped oxides' soft modes at room temperature, in r²SCAN+rVV10, PBEsol and the LDA: 11 values are off by a mean 17%, 27% and 15%, or with signs −14%, −27% and −9% (mark 15%). That misses.", "Undoped oxides' lattice constants at room temperature, in r²SCAN+rVV10, PBEsol and the LDA: 12 values are off by a mean 0.2%, 0.3% and 1.2%, or with signs −0.2%, −0.3% and −1.2% (mark 0.5%). That passes.", "Undoped oxides' optical permittivity, which for the first method is PBEsol's on its structure, in r²SCAN+rVV10, PBEsol and the LDA: 7 values are off by a mean 15%, 16% and 15%, or with signs 15%, 16% and 15% (mark 10%). That misses.", "Undoped oxides' gaps, mostly optical ones, in HSE06, the dielectric-dependent hybrid, r²SCAN+rVV10, PBEsol and the LDA: 18 values are off by a mean 8%, 6%, 29%, 42% and 40%, or with signs −2.6%, 3.0%, −29%, −42% and −40% (mark 10%); 11 changes are off by 38%, 20%, 38%, 48% and 43% of their mean size (mark 50%); the sign is right in 10, 11, 10, 9 and 10 of 11 (mark 80%). That passes.", "Undoped CaTiO₃'s permittivity in r²SCAN+rVV10 is about 290 to 590 along its axes, against a measured 170 at room temperature (quoted by Železný and others).", "A ferroelectric cell's permittivity is that of one frozen domain. So a dopant or strain that makes it more polar can lower it here, and yet raise it at room temperature, by bringing the Curie point nearer. No such permittivity has a check against measurements.", "A finer k-mesh moved a soft mode's force constant by up to 0.1 eV/Å² in rutile, anatase and SrTiO₃, which is about 3% of a permittivity of 100, and 30% of one of 1,000. Equivalent axes can differ by as much. Four cases were repeated whole on finer meshes, which moved their gaps by under 1%.", "In the first 63 repeats in Quantum ESPRESSO, with other potentials, PBEsol's 1/ε differed by a median 3%. Soft crystals differed more: KTaO₃'s permittivity was about 330 here and 2,500 there, and BaO's 109 and 75.", "A doped cell is one arrangement, and not an average over them. So the arrangement, and the cell's shape, can decide the sign of a change, and of a trend with the share.", "The learned potential slightly favours polar forms. Of the first 135 cells that were searched again from another seed, two ended lower, by 1 and 4 meV per formula unit. "], "doubts": ["Some of these results are doubtful; see the notes after them."], "static_permittivity_along_a_b_c": {"r²SCAN+rVV10": [32.3, 49.2, 160], "PBEsol": [34.7, 51.3, 201]}, "principal_static_permittivities": {"r²SCAN+rVV10": [31.9, 46.4, 163], "PBEsol": [33.1, 46.9, 207]}, "optical_permittivity_along_a_b_c": {"PBEsol on the r²SCAN+rVV10 structure": [5.06, 5.27, 5.31], "PBEsol": [5.05, 5.26, 5.29]}, "along c (the most polarisable axis in PBEsol)": {"static_permittivity's_numerical_range": {"r²SCAN+rVV10": [130, 217], "PBEsol": [139, 600]}, "permittivity_between_fields_of_±1_MV_per_cm": {"r²SCAN+rVV10": 118, "PBEsol": 137}, "polarisation_gained_in_each_field_uC_per_cm2": {"r²SCAN+rVV10": [7.45, 13.34], "PBEsol": [7.9, 16.12]}, "energy_stored_in_each_field_J_per_cm3": {"r²SCAN+rVV10": [3.17, 3.83], "PBEsol": [3.18, 4.43]}}, "its_share_of_the_ions'_permittivity": {"r²SCAN+rVV10": [0.1, 0.09, 0.63], "PBEsol": [0.1, 0.08, 0.71]}, "the_cell's_lowest_and_highest_optical_vibration_per_cm": {"PBEsol": [35, 795]}, "gap_eV": {"r²SCAN+rVV10": 2.99, "PBEsol": 2.6, "HSE06": 4.14, "dielectric-dependent hybrid": 4.35}, "dielectric-dependent_hybrid's_share_of_exact_exchange": 0.192, "space_group": {"r²SCAN+rVV10": "P1, with a polar distortion", "PBEsol": "P1, with a polar distortion", "LDA": "P1, with a polar distortion"}, "a_b_c_A": {"r²SCAN+rVV10": [4.083, 4.014, 3.981], "PBEsol": [4.077, 4.003, 3.968]}, "angles_deg": {"r²SCAN+rVV10": [89.9, 90.0, 90.0], "PBEsol": [89.9, 90.0, 90.1]}, "volume_per_formula_unit_A3": {"r²SCAN+rVV10": 65.25, "PBEsol": 64.76}, "mean_polar_shift_of_Ti_along_a_b_c_A": {"r²SCAN+rVV10": [-0.214, 0.07, 0.051], "PBEsol": [-0.219, 0.073, 0.058]}, "mean_angle_at_the_anions_that_join_octahedra_deg": {"r²SCAN+rVV10": 159.2, "PBEsol": 158.6}, "what_explains_them_in_r²SCAN+rVV10": {"by_element": {"Ca": {"mean_bond_A": 2.526, "shortest_bond_A": 2.344, "coordination": 7.4, "largest_shift_A": 0.62, "mean_PBEsol_born_charge_along_a_b_c_e": [2.51, 2.58, 2.56]}, "Ba": {"mean_bond_A": 2.812, "shortest_bond_A": 2.614, "coordination": 10.4, "largest_shift_A": 0.18, "mean_PBEsol_born_charge_along_a_b_c_e": [2.84, 2.71, 2.69]}, "Ti": {"mean_bond_A": 1.934, "shortest_bond_A": 1.789, "coordination": 4.9, "largest_shift_A": 0.29, "mean_PBEsol_born_charge_along_a_b_c_e": [5.15, 5.89, 6.14]}, "Zr": {"mean_bond_A": 2.083, "shortest_bond_A": 2.004, "coordination": 5.8, "largest_shift_A": 0.16, "mean_PBEsol_born_charge_along_a_b_c_e": [5.82, 6.13, 6.14]}, "O": {"largest_shift_A": 0.6, "mean_PBEsol_born_charge_along_a_b_c_e": [-2.72, -2.89, -2.92]}}, "framework's_bonds": {"ideal": 48, "lost": 0, "new": 0}, "valence_edge": {"over_the_mean_potential_at_the_oxygen_cores_eV": 121.88, "elements'_shares": {"O": 0.97}}, "conduction_edge": {"over_the_mean_potential_at_the_oxygen_cores_eV": 124.87, "elements'_shares": {"Ti": 0.82, "Zr": 0.09, "O": 0.06}}}, "changes": {"from": "perovskite CaTiO₃, stress-free", "1000 over the mean static permittivity": {"r²SCAN+rVV10": 10.4, "PBEsol": 10.2, "methods_agree_on_the_sign": "yes", "note": "In PBEsol this change is only an estimate, since a direction in the cell that it's compared with is too flat to resolve. With a force constant of 0.02 eV/Å² there, 1000 over that cell's permittivity is 0.2, but it could be from 0 to 0.9."}, "the permittivity between fields of ±1 MV/cm along the most polarisable axis": {"r²SCAN+rVV10": -73.0, "PBEsol": -71.0, "methods_agree_on_the_sign": "yes"}, "the gap, in eV": {"r²SCAN+rVV10": 0.15, "PBEsol": 0.17, "HSE06": 0.17, "dielectric-dependent hybrid": 0.49, "methods_agree_on_the_sign": "yes"}}, "r²SCAN+rVV10_structure": {"cell_A": [[8.166, -0.003, 0.0], [-0.003, 8.028, 0.007], [0.0, 0.007, 7.962]], "fractional_positions": {"Ca": "0.0045 0.0450 0.0038; 0.0093 0.0099 0.5066; 0.9533 0.4976 0.0015; 0.4331 0.0034 0.5049", "Ba": "0.0010 0.4974 0.5005; 0.4980 0.0031 0.0013; 0.4933 0.4913 0.0000; 0.4868 0.4976 0.5007", "Ti": "0.2261 0.2530 0.2478; 0.2374 0.2611 0.7595; 0.2277 0.7626 0.7578; 0.7381 0.2447 0.2561", "Zr": "0.2404 0.7509 0.2434; 0.7462 0.2414 0.7437; 0.7545 0.7618 0.2521; 0.7472 0.7591 0.7451", "O": "0.2688 0.2395 0.9984; 0.0112 0.2805 0.2138; 0.2130 0.0072 0.2447; 0.2258 0.2312 0.4968; 0.0116 0.2776 0.7833; 0.2093 0.9954 0.7530; 0.2898 0.7511 0.9888; 0.0024 0.7048 0.2036; 0.2758 0.4873 0.2540; 0.2195 0.7644 0.5073; 0.0145 0.7068 0.7904; 0.2724 0.4874 0.7451; 0.7426 0.2721 0.0069; 0.5161 0.2138 0.2787; 0.7988 0.0096 0.2114; 0.7997 0.2149 0.4908; 0.4962 0.2122 0.7223; 0.8117 0.0003 0.7904; 0.7250 0.7172 0.9992; 0.5019 0.7859 0.2881; 0.7362 0.4872 0.2750; 0.8201 0.7862 0.4994; 0.5021 0.7896 0.7095; 0.7384 0.4978 0.7240"}}, "notes_on_the_results": {"doubts": ["In r²SCAN+rVV10, PBEsol and the LDA a vibration that carries a dipole is so soft that the static permittivity along c (the most polarisable axis in PBEsol) is uncertain by more than 20%.", "In r²SCAN+rVV10 and PBEsol a field of 1 MV/cm seems to switch the cell to another polarisation or form, which may even lie slightly lower, so the permittivity between the fields includes that jump, and may not be reversible.", "In r²SCAN+rVV10, PBEsol and the LDA the cell is polar, so its permittivity may be a frozen ferroelectric's, and far from that at room temperature."]}, "run_times": ["a search with the learned potential PET-MAD, 3 runs (20 to 40 atoms): 70 to 254 s each on 16 vCPUs (AMD EPYC, Intel Xeon).", "PBEsol relaxation in VASP, 4 runs (40 atoms): 320 to 998 s each on 32 vCPUs (AMD EPYC, Intel Xeon).", "PBEsol forces on displaced atoms in VASP, 13 runs (40 atoms): 1,517 to 2,869 s each on 32 vCPUs (AMD EPYC, Intel Xeon).", "r²SCAN+rVV10 relaxation in VASP, 2 runs (40 atoms): 735 to 1,354 s each on 32 vCPUs (AMD EPYC).", "PBEsol permittivity and Born charges by perturbation theory in VASP, 2 runs (40 atoms): 1,527 to 2,935 s each on 32 vCPUs (AMD EPYC, Intel Xeon).", "r²SCAN+rVV10 forces on displaced atoms in VASP, 10 runs (40 atoms): 828 to 1,674 s each on 32 vCPUs (AMD EPYC, Intel Xeon).", "r²SCAN+rVV10 relaxation under constant forces in VASP, 6 runs (40 atoms): 1,242 to 2,458 s each on 32 vCPUs (AMD EPYC, Intel Xeon).", "r²SCAN+rVV10 levels on a fine mesh in VASP (40 atoms): 1,031 s on 32 vCPUs (AMD EPYC).", "PBEsol relaxation under constant forces in VASP, 3 runs (40 atoms): 319 to 1,256 s each on 32 vCPUs (AMD EPYC).", "PBEsol levels on a fine mesh in VASP, 2 runs (40 atoms): 411 to 643 s each on 32 vCPUs (AMD EPYC, Intel Xeon).", "LDA relaxation in VASP (40 atoms): 720 s on 32 vCPUs (AMD EPYC).", "LDA forces on displaced atoms in VASP, 4 runs (40 atoms): 341 to 1,427 s each on 32 vCPUs (AMD EPYC, Intel Xeon).", "LDA permittivity and Born charges by perturbation theory in VASP (40 atoms): 1,245 s on 32 vCPUs (AMD EPYC).", "LDA relaxation under constant forces in VASP, 2 runs (40 atoms): 739 to 912 s each on 32 vCPUs (AMD EPYC, Intel Xeon).", "LDA levels on a fine mesh in VASP (40 atoms): 440 s on 32 vCPUs (Intel Xeon).", "HSE06 single point in VASP, 3 runs (20 to 40 atoms): 317 to 870 s each on 32 vCPUs (AMD EPYC).", "dielectric-dependent hybrid single point in VASP (40 atoms): 846 s on 32 vCPUs (AMD EPYC).", "PBEsol relaxation in VASP, 6 runs (20 atoms): 103 to 1,376 s each on 16 vCPUs (AMD EPYC, Intel Xeon).", "PBEsol forces on displaced atoms in VASP, 3 runs (20 atoms): 582 to 1,087 s each on 16 vCPUs (AMD EPYC).", "r²SCAN+rVV10 relaxation in VASP, 3 runs (20 atoms): 630 to 1,271 s each on 16 vCPUs (AMD EPYC, Intel Xeon).", "PBEsol permittivity and Born charges by perturbation theory in VASP, 2 runs (20 atoms): 784 to 872 s each on 16 vCPUs (AMD EPYC).", "r²SCAN+rVV10 forces on displaced atoms in VASP, 5 runs (20 atoms): 498 to 1,099 s each on 16 vCPUs (AMD EPYC, Intel Xeon).", "LDA relaxation in VASP, 2 runs (20 atoms): 141 to 296 s each on 16 vCPUs (AMD EPYC).", "LDA forces on displaced atoms in VASP, 3 runs (20 atoms): 151 to 623 s each on 16 vCPUs (AMD EPYC).", "PBEsol levels on a fine mesh in VASP, 2 runs (20 atoms): 107 to 147 s each on 16 vCPUs (Intel Xeon)."]}